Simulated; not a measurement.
{"formula": "Ti2MnFePt2Ga2", "space_group": "P-4m2", "property": "plasma frequency and Fermi velocity", "method": {"name": "r²SCAN", "program": "The DFT code and BoltzTraP2 26.3.1", "known_error": "In our tests on 28 metals, its plasma frequencies missed the measured ones by 13% in the median and were mostly too high, most of all in the magnets Fe and FeSn, at 1.7 and 2.6 times the measured."}, "notes": ["BoltzTraP2 interpolated the bands from 168 irreducible k-points. The sums over the Fermi surface are at 300 K, without spin–orbit coupling. The plasma frequency is Drude's, unscreened. All electrons are taken to have one mean free path λ, which isn't calculated. Correlations that make electrons heavier are left out.", "These are the figures of the magnetic order that is given, and can change much with that order.", "The remaining notes are on the crystal's structure and ground state.", "r²SCAN puts the magnetic metals Cr, Fe and Co too low in energy beside many of their compounds, so one that has been made can seem unstable, most of all where that element is among its competing phases.", "r²SCAN can give a metal moments that are too large, or that the real one lacks, and can choose the wrong order."], "structure": {"cell": {"a": 4.268, "c": 6.345}, "sites": [["Ti", "2g", 0, 0.5, 0.2612], ["Mn", "1a", 0, 0, 0], ["Fe", "1c", 0.5, 0.5, 0.5], ["Pt", "1b", 0.5, 0.5, 0], ["Pt", "1d", 0, 0, 0.5], ["Ga", "2g", 0, 0.5, 0.7441]], "relaxed_in": "r²SCAN", "starting_structure": "a calculated one from the Open Quantum Materials Database"}, "values": {"plasma_frequency_eV": 2.45, "rms_fermi_velocity_1e5_m_per_s": 2.32, "resistivity_times_mean_free_path_1e-16_ohm_m2": 20.9, "lowest_plasma_frequency_eV": 2.39, "highest_plasma_frequency_eV": 2.48, "resistivity_times_mean_free_path_along_best_axis_1e-16_ohm_m2": 19.8, "resistivity_times_mean_free_path_along_worst_axis_1e-16_ohm_m2": 21.5, "spin_polarisation_of_current_percent": 12}, "ground_state": {"method": "r²SCAN", "program": "dft", "energy_above_hull_meV_per_atom": 88, "magnetic_order": "ferrimagnetic"}, "notes_on_the_results": {"notes": ["The plasma frequency is 2.48 eV in the ab plane and 2.39 along c, with a root mean square of 2.45.", "The resistivity times λ is 21.5 × 10⁻¹⁶ Ω m² in the ab plane and 19.8 along c, with a harmonic mean of 20.9.", "The mean plasma frequency is 1.84 eV for the majority spin and 1.62 eV for the minority spin, which add in squares. In these sums the two spins have 0.24 and 0.38 states per eV and atom, with root-mean-square velocities of 2.80 and 1.96 × 10⁵ m/s. With one relaxation time, the current's spin polarisation is 12%, in favour of the majority spin."]}, "run_times": {"this_property": ["r²SCAN single point with band energies, 3 runs (8 atoms, 720 k-points, spin-polarised): from 23 s (bands at 75 k-points) to 30 s (bands at 320 k-points) on 16 vCPUs (AMD EPYC), summing to 76 s.", "BoltzTraP2, band interpolation and Boltzmann transport, 2 runs (8 atoms, 11 bands): 5 s (75 irreducible k-points) and 5 s (168 irreducible k-points) on 4 vCPUs (AMD EPYC).", "Together these used 21 vCPU-minutes."]}}